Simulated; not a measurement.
{"formula": "CaNiF4", "space_group": "C2/c", "property": "band gap", "method": {"name": "HSE06, without phonons or spin–orbit coupling", "program": "dft", "known_error": "In our tests on 44 magnetic insulators of 3d metals, HSE06 missed the measured gap, mostly an edge of absorption, by 0.7 eV on average, and was usually too wide."}, "notes": ["The least direct gap is taken within one spin.", "HSE06's band edges were sought on its k-mesh, at points where the ground state's bands lie at or near their edges, and where its own levels pointed to a narrower gap. So a place that symmetry doesn't fix is usually taken from those bands, and is only rough.", "Excitations within a partly filled d shell can absorb light far below this gap.", "Coordinates of k are in the reciprocal axes of the conventional cell.", "The remaining notes are on the crystal's structure and ground state.", "r²SCAN+U can choose the wrong magnetic order, or give one to a crystal that really has none."], "caution": "The crystal's structure or ground state is in some doubt; see the notes after the results.", "values": {"band_gap_eV": 6.11, "gap_type": "indirect", "valence_top_at": "zone-boundary point k = (0.5, 0.5, 0)", "conduction_bottom_at": "near k = (0.1, 0.06, −0.49)", "least_direct_gap_eV": 6.16, "least_direct_gap_at": "near k = (0, 0, 0.4)", "sizes_of_the_largest_moments_within_atomic_spheres_μB": {"Ni": 1.75}}, "structure": {"cell": {"a": 6.873, "b": 10.827, "c": 5.104, "beta": 128.38}, "sites": [["Ca", "4e", 0, 0.1396, 0.25], ["Ni", "4e", 0, 0.5827, 0.25], ["F", "8f", 0.1509, 0.2921, 0.6506], ["F", "8f", 0.2405, 0.4663, 0.242]], "relaxed_in": "r²SCAN+U (U = 2.4 eV on Ni)", "starting_structure": "a calculated one from the Alexandria database"}, "ground_state": {"method": "r²SCAN+U", "program": "dft", "energy_above_hull_meV_per_atom": 48, "band_gap_eV": 5.0, "magnetic_order": "ferromagnetic", "kind_of_order_is_decided_in_this_method": false}, "notes_on_the_results": {"notes": ["Both edges belong to the minority spin.", "The remaining notes are on the crystal's structure and ground state.", "The magnetic order is undecided, since the lowest states are too close to rank with confidence."]}, "run_times": {"this_property": ["HSE06 single point with band energies (12 atoms, 45 k-points, bands at 8 k-points, spin-polarised): 27 s on 16 vCPUs (AMD EPYC)."]}}